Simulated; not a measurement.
{"formula": "PtSb", "space_group": "P6_3/mmc", "property": "phonon-limited electrical resistivity", "method": {"name": "Harmonic phonons and their coupling to the electrons by linear response in PBEsol, with spin–orbit coupling, and then the Boltzmann equation, whose result our own script scales to the converged plasma energy", "program": "dft", "known_error": "In our tests on 16 heavy metals it gave 0.6 to 1.3 times the measured resistivities, and typically 0.85 times."}, "notes": ["The mesh of phonons stands for a supercell 13 Å wide. The electrons' smearing of 0.4 eV, with which the phonons were calculated, can hide a weak charge-density wave. For the sums over the Fermi surface, the phonons and their coupling were interpolated onto a much denser mesh.", "The resistivity that is given without an axis is the inverse of the conductivity's mean over directions, the mean free path is a mean too, and the plasma energy a root mean square.", "In our tests on 19 superconductors, which were without spin–orbit coupling, λ in PBEsol missed the value inferred from experiment by a factor of 1.4 on average.", "It's in PBEsol since we don't run r²SCAN's linear response with spin–orbit coupling."], "caution": "Some of these results are doubtful; see the notes after them.", "values": {"resistivity_300K_microohm_cm": 20, "resistivity_by_axis_300K_microohm_cm": {"a": 18, "c": 24}, "resistivity_rise_300K_percent_per_K": 0.34, "resistivity_77K_microohm_cm": 4.3, "resistivity_of_8nm_wire_along_best_of_three_axes_300K_microohm_cm": 32, "current_weighted_mean_free_path_300K_nm": 6.3, "drude_lifetime_300K_fs": 6.8, "electronic_thermal_conductivity_by_wiedemann_franz_300K_W_per_m_K": 37, "plasma_energy_eV": 6.1, "plasma_energy_by_axis_eV": {"a": 6.2, "c": 5.7}, "root_mean_square_fermi_speed_1e6_m_per_s": 0.78, "states_of_both_spins_at_fermi_level_per_eV_per_atom": 0.47, "electron_phonon_coupling_lambda": 0.62, "transport_electron_phonon_coupling": 0.64, "phonon_energy_below_which_half_of_the_transport_coupling_lies_meV": 7.1, "phonon_energy_below_which_half_of_the_resistivity_at_77K_lies_meV": 6.9}, "structure": {"cell": {"a": 4.179, "c": 5.528}, "sites": [["Pt", "2a", 0, 0, 0], ["Sb", "2c", "1/3", "2/3", 0.25]], "relaxed_in": "r²SCAN", "starting_structure": "a measured one from the Crystallography Open Database"}, "ground_state": {"method": "r²SCAN", "program": "dft", "energy_above_hull_meV_per_atom": 12, "magnetic_order": "none"}, "notes_on_the_results": {"notes": ["The values aren't for the structure given, but for the one to which it relaxes again in PBEsol without spin–orbit coupling, where its volume is 1.5% smaller.", "In μΩ cm, the resistivity is 1207 times the transport coupling, λ_tr, over the square of the plasma energy in eV, times 0.99 for how fully 300 K excites the phonons, and times 0.95 for the rest: the current favours the states that scatter least, and the bands change within kT of the Fermi level. The rise with temperature and the value at 77 K are by Ziman's formula, which at 77 K lay 10 to 80% above the full Boltzmann equation in our tests.", "The wire is a square one along a, the best of three directions at right angles, whose walls scatter every electron diffusely. Wires in other directions may differ: in our two tests on cubic metals, they gave up to 7% more in NiAl, and about twice as much in ReO₃.", "The mean free path isn't scaled to the converged plasma energy, and its convergence with the mesh for the Fermi surface wasn't checked. With an eighth of the points on the mesh for the Fermi surface, the resistivity comes out 2% lower, and changes by up to 3% along single directions, and the wire's differs by 1%. The full mesh's density of states is within 3% of the converged one. The phonons' own mesh wasn't refined. The phonons were calculated directly at none of the wavevectors that would double the primitive cell, so an instability there could be missed."]}, "run_times": {"this_property": ["PBEsol single point (4 atoms, 144 k-points): 4 s on 4 vCPUs (Intel Xeon).", "PBEsol relaxation, 2 runs (4 atoms): 9 s (567 k-points, 5 steps) and 18 s (3,072 k-points, 4 steps) on 4 vCPUs (Intel Xeon).", "PBEsol+SOC DFPT electron–phonon coupling with its ground state, Boltzmann resistivity and Eliashberg equations (4 atoms, 9×9×9 k-mesh, 3×3×3 q-mesh, 20×20×20 fine k- and q-mesh): 22 min on 60 vCPUs (Intel Xeon).", "Together these used 23 vCPU-hours."]}}